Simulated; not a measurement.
{"formula": "SrInGa", "space_group": "C2/m", "property": "electric field gradients and quadrupole couplings", "method": {"name": "r²SCAN", "program": "dft", "known_error": "In our tests on 74 crystals, 83 quadrupole couplings of various elements lay typically 10% from the measured ones, and within 25% four times in five, though small ones can be far off."}, "notes": ["The gradients are for atoms at rest. Vzz is the tensor's principal value of largest size. A coupling is the size of eQVzz/h, for the isotope's tabulated quadrupole moment Q (Stone, IAEA, INDC(NDS)-0833, 2021).", "Spin–orbit coupling is left out, which can move the gradients at and beside In. In our tests it moved some heavy elements' by next to nothing, and Bi's in Bi₂Se₃ by over half."], "caution": "Some of these results are doubtful; see the notes after them.", "values": {"sites": {"Sr": {"Vzz_1e21_V_per_m2": 2.21, "asymmetry": 0.09, "isotope": "87Sr", "quadrupole_coupling_size_MHz": 16.3, "highest_NQR_line_MHz": 2.72}, "In": {"Vzz_1e21_V_per_m2": -3.36, "asymmetry": 0.52, "isotope": "115In", "quadrupole_coupling_size_MHz": 62.8, "highest_NQR_line_MHz": 10.2}, "Ga": {"Vzz_1e21_V_per_m2": -0.76, "asymmetry": 0.0, "Vzz_axis": "at 32° to its shortest bond (to Ga)", "isotope": "69Ga", "quadrupole_coupling_size_MHz": 3.14, "highest_NQR_line_MHz": 1.57}}}, "structure": {"cell": {"a": 11.446, "b": 4.885, "c": 7.968, "beta": 134.16}, "sites": [["Sr", "4i", 0.0478, 0, 0.2992], ["In", "4i", 0.3309, 0, 0.9021], ["Ga", "4i", 0.349, 0, 0.29]], "relaxed_in": "r²SCAN", "starting_structure": "a calculated one from the Alexandria database"}, "ground_state": {"method": "r²SCAN", "program": "dft", "energy_above_hull_meV_per_atom": 55, "magnetic_order": "none"}, "notes_on_the_results": {"notes": ["By Löwdin's projections, Ga's p orbital along the axis of Vzz holds 0.76 electrons, and the two across it 0.74 each on average. These counts move charge from anions to cations, so they compare only between sites with like neighbours, and to about 0.03 electron. In our tests an imbalance of under 0.2 electron followed the gradient poorly.", "At Sr and In, a coarser mesh of k-points may change the gradient by up to a quarter, or by 0.04 × 10²¹ V/m² where it is small."]}, "run_times": {"this_property": ["r²SCAN single point with electric field gradients, 2 runs (6 atoms): 12 s (1,215 k-points) and 24 s (2,592 k-points) on 16 vCPUs (AMD EPYC).", "r²SCAN single point (6 atoms, 576 k-points): 34 s on 4 vCPUs (AMD EPYC).", "Together these used 12 vCPU-minutes."]}}